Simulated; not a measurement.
{"material": "amorphous SiO₂/largely crystalline HfO₂ with an oxide layer of 50% Po and 50% Th", "family": "dipole layers between amorphous silica and largely crystalline hafnia", "design": {"dopant": "Th", "codopant": "Po", "share": 50}, "added_cations_1e14_per_cm2": {"Po": 3.63, "Th": 3.63}, "method": "Learned potentials made this structure. NEP89 quenched the two films, and PET-MAD relaxed them, and then, with every mass set to 25 u, melted the middle of the stack at 5000 K, held it at 3200 K for 4.5 ps, cooled it to 1400 K in 9 ps and then to 100 K, and relaxed it. r²SCAN at 500 eV (PAW, Γ point, dipole correction) then relaxed it for up to 12 steps, towards 0.12 eV/Å. Atoms tagged 0 stayed where the potentials put them, and those tagged 2 moved as one body. The undoped stacks' and crystalline oxides' values were calculated beforehand in the DFT code, with the same PAW files. A threshold shift is the vacuum step of a blank, which is the same stack with a layer of HfO₂, less this stack's.", "check_against_measurements": "This method missed its check: for six elements, differences between mean shifts were 0.32 V off, where 0.25 was allowed and predicting no change gives 0.44. That supports a large change's direction, and not its size. The other quantities are unchecked. No measured shift was compared for Po. No measured shift was compared for Th.", "limits": "There is no silicon channel, gate metal or fixed charge, and the layer was put at the interface by hand. The potentials have no explicit long-range electrostatics. PET-MAD's energies favour large dipoles more than r²SCAN's do, so it probably exaggerates differences between layers. The slab's free faces can set its gap. The melt's height is fixed by an assumed volume for each oxide, which the added thickness mostly repeats.", "note": "This is one small glass. Its step scatters from glass to glass by 0.6 to 1.2 V, depending on the layer, so only the mean of many is a prediction. A state's shares are as the DFT code divides it among the atoms, and another division would give other shares.", "zero_of_the_shifts": "The blank only adds HfO₂ to HfO₂, which should shift nothing, yet its vacuum step lies 0.26 ± 0.05 V from that of the stack with no layer, for an unknown cause. So the zero of these shifts is unsure by about that much, and those from the blank were mostly more negative than the measured ones.", "threshold_shift_of_all_cells_V": {"mean": -0.834, "standard_error": 0.07, "cells": 127, "mean_from_the_stack_with_no_layer": -0.569}, "r2SCAN": {"vacuum_step_hafnia_less_silica_eV": -1.771, "slab_gap_eV": 3.284, "highest_filled_state_shares": {"O": 0.95, "Si": 0.04, "Hf": 0.0, "Th": 0.01, "Po": 0.0}, "lowest_empty_state_shares": {"O": 0.48, "Si": 0.02, "Hf": 0.04, "Th": 0.06, "Po": 0.4}, "threshold_shift_V": -0.051, "largest_force_left_eV_per_angstrom": 0.107, "dopants": {"Po": {"effective_coordination_number": 3.78, "oxygen_bond_angstrom": 2.089, "share_of_its_oxygens_on_Si": 0.4, "share_of_its_oxygens_on_Hf": 0.4}, "Th": {"effective_coordination_number": 5.38, "oxygen_bond_angstrom": 2.331, "share_of_its_oxygens_on_Si": 0.4, "share_of_its_oxygens_on_Hf": 0.45}}, "Si_O_Si_bridges": 40, "oxygens_on_one_Si": 16, "O_O_bonds": 0}, "structure_from_the_learned_potentials": {"cell_angstrom": [10.5, 10.5, 30.0], "elements": "O O Si O O O O O O Si Si Si Si O O Si O Si O O O Si Si O O Si O O Si O O O O Si O Si Si O O Si O O O O O O O O Si O O O Si O O O O Si Si Si Si O Si Si O O O O O Si O O Hf O O Hf O Hf Hf O O O Hf Hf O O Hf O Hf O Hf O O O Hf O Hf O O O O O Hf O O O O O O O O O O O O O O O O Hf O O Hf Hf O O O Hf O O Hf Hf O O O Hf O O Hf Hf O Hf Hf Hf O Th O Po O O Th Th Po O O O Po Th O O O O O O O O O Po", "tags": "110010010100100011101110111010101001111001101001011001010110000100111010212121212121211122222212111112212222111211112111111211222211222212212122111111111111111111111111", "positions_angstrom": [[9.178, 2.868, 14.503], [4.528, 8.552, 10.076], [0.344, 5.976, 6.374], [9.718, 9.804, 5.562], [2.97, 2.096, 8.684], [4.152, 6.838, 8.06], [7.251, 0.693, 5.446], [8.227, 6.969, 15.878], [0.529, 8.757, 7.681], [7.136, 9.576, 12.998], [0.458, 9.596, 9.053], [3.5, 6.407, 6.634], [1.939, 5.287, 10.748], [6.832, 5.11, 6.924], [0.654, 3.058, 8.105], [5.507, 4.121, 6.792], [6.98, 10.396, 9.924], [9.583, 8.341, 11.419], [8.235, 5.38, 9.41], [6.113, 8.684, 8.066], [2.478, 6.799, 10.94], [3.907, 3.284, 9.322], [9.43, 5.413, 10.566], [4.323, 5.068, 6.177], [0.562, 8.287, 12.116], [1.975, 8.28, 11.309], [8.459, 0.998, 19.034], [5.189, 3.599, 8.3], [1.372, 2.021, 9.047], [5.562, 2.706, 5.92], [9.475, 4.215, 11.616], [8.28, 10.356, 7.65], [6.976, 0.632, 12.69], [6.818, 10.139, 8.333], [4.544, 0.043, 5.53], [3.844, 1.715, 11.951], [0.74, 9.739, 17.228], [7.209, 3.253, 12.533], [9.701, 9.102, 9.981], [5.759, 1.071, 6.084], [3.595, 9.379, 7.681], [3.342, 7.973, 16.628], [4.391, 2.734, 10.772], [9.48, 6.137, 7.303], [4.548, 0.345, 11.449], [8.721, 3.647, 7.654], [3.735, 7.748, 5.672], [1.753, 9.193, 9.981], [0.486, 8.895, 6.047], [1.114, 2.594, 10.491], [9.054, 6.824, 11.304], [1.92, 6.02, 6.851], [4.563, 8.34, 8.485], [7.49, 4.647, 14.798], [1.916, 9.595, 5.602], [2.991, 4.584, 9.704], [0.292, 7.362, 5.477], [4.562, 9.251, 11.523], [5.014, 2.264, 14.767], [8.717, 0.44, 6.178], [3.476, 9.358, 6.052], [0.119, 4.393, 5.895], [10.071, 3.192, 6.889], [7.632, 3.147, 14.054], [9.642, 1.796, 6.177], [0.574, 0.648, 8.677], [9.372, 1.292, 11.581], [1.886, 4.702, 12.322], [2.337, 1.494, 12.407], [8.234, 5.179, 7.791], [8.537, 9.018, 12.434], [5.866, 0.78, 7.68], [6.67, 5.981, 23.027], [6.312, 8.088, 17.328], [4.922, 7.095, 22.736], [6.831, 7.254, 19.064], [6.669, 4.608, 24.499], [5.094, 4.621, 20.295], [1.423, 3.318, 24.127], [4.494, 3.722, 15.38], [3.172, 4.609, 24.498], [6.709, 5.811, 20.825], [8.422, 8.568, 24.123], [10.323, 1.993, 19.244], [1.424, 9.823, 22.54], [8.577, 8.596, 18.581], [8.505, 4.485, 20.353], [10.213, 0.595, 20.911], [3.17, 5.981, 23.024], [3.171, 9.858, 24.499], [10.171, 0.735, 23.023], [10.171, 4.611, 24.5], [3.172, 2.168, 24.554], [6.672, 7.418, 24.552], [1.348, 9.712, 20.501], [1.423, 4.572, 22.543], [10.283, 7.231, 19.234], [10.186, 5.844, 20.861], [6.611, 2.172, 14.865], [6.811, 3.316, 20.135], [1.841, 7.893, 19.951], [8.42, 4.573, 22.544], [8.422, 3.317, 24.126], [7.062, 3.323, 17.165], [10.172, 2.17, 24.551], [3.17, 7.417, 24.549], [4.922, 1.846, 22.736], [10.172, 7.421, 24.551], [9.192, 3.596, 18.599], [1.874, 3.075, 14.952], [3.176, 8.819, 12.263], [8.42, 9.822, 22.539], [4.278, 1.158, 15.677], [10.014, 8.612, 20.655], [5.23, 6.438, 14.902], [4.808, 3.565, 18.524], [8.421, 7.097, 22.735], [5.025, 0.751, 18.752], [6.646, 8.671, 20.386], [6.697, 1.917, 18.531], [3.105, 0.243, 20.9], [9.878, 9.884, 16.401], [8.031, 9.129, 16.568], [6.671, 0.732, 23.026], [3.204, 5.264, 20.795], [10.132, 3.292, 20.827], [10.171, 9.861, 24.492], [1.422, 8.568, 24.123], [4.921, 9.819, 22.542], [1.423, 1.849, 22.736], [8.402, 9.922, 20.355], [1.34, 4.507, 20.362], [4.922, 4.57, 22.541], [6.672, 2.168, 24.552], [6.672, 9.859, 24.498], [4.922, 8.565, 24.125], [8.503, 6.048, 18.88], [8.421, 1.849, 22.735], [3.171, 0.732, 23.027], [2.909, 7.082, 18.308], [1.421, 7.098, 22.734], [4.948, 10.029, 20.373], [10.17, 5.983, 23.027], [4.922, 3.317, 24.125], [1.186, 5.74, 18.727], [9.337, 4.266, 16.43], [6.671, 0.59, 20.904], [7.525, 1.729, 11.027], [3.253, 5.35, 16.911], [0.232, 2.333, 17.075], [2.488, 5.25, 14.714], [4.683, 9.687, 16.901], [2.253, 2.164, 16.766], [1.689, 2.861, 19.301], [7.111, 9.132, 14.59], [4.972, 6.201, 18.923], [5.358, 4.836, 16.932], [0.411, 2.662, 12.526], [5.863, 8.747, 12.37], [4.13, 8.757, 19.018], [4.573, 2.336, 13.249], [0.546, 5.398, 15.518], [0.48, 5.505, 10.015], [0.751, 0.05, 18.685], [0.899, 8.16, 17.631], [6.891, 0.179, 17.033], [2.042, 0.021, 16.529], [7.082, 6.672, 14.214]]}, "structure_after_r2SCAN": {"cell_angstrom": [10.5, 10.5, 30.0], "elements": "O O Si O O O O O O Si Si Si Si O O Si O Si O O O Si Si O O Si O O Si O O O O Si O Si Si O O Si O O O O O O O O Si O O O Si O O O O Si Si Si Si O Si Si O O O O O Si O O Hf O O Hf O Hf Hf O O O Hf Hf O O Hf O Hf O Hf O O O Hf O Hf O O O O O Hf O O O O O O O O O O O O O O O O Hf O O Hf Hf O O O Hf O O Hf Hf O O O Hf O O Hf Hf O Hf Hf Hf O Th O Po O O Th Th Po O O O Po Th O O O O O O O O O Po", "tags": "110010010100100011101110111010101001111001101001011001010110000100111010212121212121211122222212111112212222111211112111111211222211222212212122111111111111111111111111", "positions_angstrom": [[9.147, 2.996, 14.359], [4.498, 8.506, 10.07], [0.344, 5.976, 6.374], [9.718, 9.804, 5.562], [2.97, 2.091, 8.577], [4.152, 6.838, 8.06], [7.251, 0.693, 5.446], [8.187, 7.057, 15.676], [0.529, 8.757, 7.681], [7.12, 9.625, 12.893], [0.458, 9.596, 9.053], [3.5, 6.407, 6.634], [1.923, 5.276, 10.66], [6.832, 5.11, 6.924], [0.654, 3.058, 8.105], [5.507, 4.121, 6.792], [7.002, 10.406, 9.913], [9.584, 8.325, 11.407], [8.222, 5.393, 9.406], [6.113, 8.684, 8.066], [2.446, 6.794, 10.901], [3.883, 3.272, 9.259], [9.432, 5.403, 10.537], [4.323, 5.068, 6.177], [0.562, 8.295, 12.108], [1.97, 8.278, 11.29], [8.376, 1.207, 18.806], [5.189, 3.599, 8.3], [1.394, 2.011, 9.012], [5.562, 2.706, 5.92], [9.49, 4.177, 11.549], [8.28, 10.356, 7.65], [6.973, 0.676, 12.588], [6.818, 10.139, 8.333], [4.544, 0.043, 5.53], [3.816, 1.686, 11.875], [0.641, 9.906, 16.964], [7.18, 3.309, 12.371], [9.703, 9.077, 9.97], [5.759, 1.071, 6.084], [3.595, 9.379, 7.681], [3.227, 8.047, 16.398], [4.346, 2.688, 10.687], [9.48, 6.137, 7.303], [4.543, 0.318, 11.402], [8.721, 3.647, 7.654], [3.735, 7.748, 5.672], [1.758, 9.213, 9.983], [0.486, 8.895, 6.047], [1.213, 2.596, 10.464], [9.074, 6.798, 11.326], [1.92, 6.02, 6.851], [4.563, 8.34, 8.485], [7.421, 4.753, 14.618], [1.916, 9.595, 5.602], [2.986, 4.59, 9.626], [0.292, 7.362, 5.477], [4.545, 9.234, 11.492], [5.003, 2.345, 14.621], [8.717, 0.44, 6.178], [3.476, 9.358, 6.052], [0.119, 4.393, 5.895], [10.071, 3.192, 6.889], [7.605, 3.242, 13.895], [9.642, 1.796, 6.177], [0.574, 0.648, 8.677], [9.386, 1.28, 11.511], [1.882, 4.681, 12.221], [2.338, 1.403, 12.38], [8.234, 5.179, 7.791], [8.532, 9.009, 12.42], [5.866, 0.78, 7.68], [6.56, 6.199, 22.765], [6.24, 8.178, 17.082], [4.811, 7.312, 22.474], [6.722, 7.429, 18.864], [6.559, 4.826, 24.237], [4.999, 4.783, 20.073], [1.313, 3.535, 23.865], [4.467, 3.792, 15.227], [3.062, 4.826, 24.236], [6.602, 6.011, 20.588], [8.312, 8.785, 23.861], [10.235, 2.19, 18.993], [1.314, 10.04, 22.279], [8.48, 8.783, 18.376], [8.414, 4.674, 20.105], [10.124, 0.793, 20.652], [3.06, 6.199, 22.763], [3.061, 10.076, 24.237], [10.061, 0.952, 22.761], [10.061, 4.828, 24.238], [3.062, 2.385, 24.292], [6.562, 7.635, 24.29], [1.242, 9.907, 20.245], [1.313, 4.79, 22.282], [10.181, 7.434, 19.0], [10.084, 6.045, 20.61], [6.601, 2.269, 14.73], [6.732, 3.515, 19.919], [1.72, 8.089, 19.676], [8.31, 4.79, 22.282], [8.312, 3.535, 23.865], [6.962, 3.477, 17.028], [10.061, 2.387, 24.289], [3.06, 7.635, 24.288], [4.811, 2.064, 22.475], [10.061, 7.638, 24.289], [9.157, 3.827, 18.364], [1.895, 3.144, 14.76], [3.177, 8.786, 12.262], [8.31, 10.04, 22.277], [4.242, 1.244, 15.506], [9.916, 8.814, 20.426], [5.157, 6.451, 14.707], [4.705, 3.665, 18.349], [8.311, 7.314, 22.474], [4.865, 0.864, 18.481], [6.561, 8.876, 20.163], [6.554, 2.039, 18.359], [3.001, 0.42, 20.638], [9.774, 10.078, 16.142], [7.955, 9.279, 16.375], [6.561, 0.949, 22.765], [3.096, 5.48, 20.513], [10.025, 3.476, 20.597], [10.06, 10.078, 24.231], [1.312, 8.785, 23.861], [4.811, 10.037, 22.28], [1.313, 2.067, 22.474], [8.308, 10.12, 20.105], [1.234, 4.69, 20.112], [4.812, 4.788, 22.28], [6.562, 2.385, 24.291], [6.562, 10.076, 24.236], [4.812, 8.783, 23.864], [8.385, 6.244, 18.641], [8.311, 2.066, 22.474], [3.061, 0.949, 22.766], [2.818, 7.181, 18.082], [1.311, 7.315, 22.473], [4.83, 10.184, 20.114], [10.06, 6.2, 22.766], [4.812, 3.534, 23.863], [1.059, 5.909, 18.467], [9.327, 4.493, 16.221], [6.533, 0.814, 20.6], [7.564, 1.746, 10.943], [3.188, 5.416, 16.748], [0.209, 2.535, 16.858], [2.546, 5.354, 14.532], [4.597, 9.765, 16.661], [2.192, 2.28, 16.571], [1.617, 3.033, 19.102], [6.999, 9.223, 14.482], [4.921, 6.308, 18.668], [5.304, 4.916, 16.766], [0.434, 2.644, 12.48], [5.874, 8.738, 12.291], [4.081, 8.831, 18.791], [4.579, 2.392, 13.106], [0.562, 5.477, 15.27], [0.462, 5.503, 9.944], [0.654, 0.23, 18.419], [0.756, 8.327, 17.368], [6.797, 0.287, 16.878], [1.954, 0.161, 16.271], [7.007, 6.735, 14.062]]}, "run_times": ["melt and quench of 2 cells with the learned potential PET-MAD, 64 runs (168 atoms): 4,283 to 6,099 s each on 4 vCPUs (AMD EPYC).", "r²SCAN relaxation, 128 runs (168 atoms): 510 to 3,477 s each on 16 vCPUs (AMD EPYC, Intel Xeon).", "HSE06 single point, 4 runs (168 atoms): 760 to 1,526 s each on 16 vCPUs (AMD EPYC, Intel Xeon)."]}